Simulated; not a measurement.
{"formula": "Ba3Ti3O8", "space_group": "P-1", "property": "effective masses", "method": {"name": "r²SCAN+U without spin–orbit coupling or phonons, as the bare bands' conductivity masses, averaged over each edge's carriers at 300 K", "program": "The DFT code and BoltzTraP2 26.3.1", "known_error": "We have no test on magnets, whose masses depend strongly on the functional and the U."}, "notes": ["A carrier's mass is the harmonic mean over directions.", "The distance to the next band is the least at one k-point, among the states within 0.1 eV of the edge.", "The moments are held in their order, which a real crystal may have lost at 300 K. Another order, even of nearly the same energy, can halve or double a heavy mass.", "These masses can depend strongly on the U, and with the same U two codes differed by a quarter in one of our tests. Real carriers in such a crystal may hop as small polarons, which are left out.", "The remaining notes are on the crystal's structure and ground state.", "r²SCAN+U can choose the wrong magnetic order, or give one to a crystal that really has none.", "A U can give moments to a compound with one d electron that really has none, as it does the metal SrVO₃, and VO₂, whose ions really pair.", "With a U, an order of the d orbitals can distort a crystal far more than it really does."], "caution": "Some of these results are doubtful; see the notes after them.", "structure": {"cell": {"a": 5.642, "b": 5.744, "c": 6.998, "alpha": 87.88, "beta": 89.24, "gamma": 61.1}, "sites": [["Ba", "1a", 0, 0, 0], ["Ba", "2i", 0.3364, 0.3288, 0.6694], ["Ti", "1b", 0, 0, 0.5], ["Ti", "2i", 0.3194, 0.3631, 0.1847], ["O", "1c", 0, 0.5, 0], ["O", "1e", 0.5, 0.5, 0], ["O", "2i", 0.1682, 0.6586, 0.335], ["O", "2i", 0.1685, 0.161, 0.3252], ["O", "2i", 0.3476, 0.8353, 0.6795]], "relaxed_in": "r²SCAN+U (U = 1.4 eV on Ti)", "starting_structure": "a calculated one from the Materials Project"}, "values": {"electron_mass_mₑ": 1.3, "electron_masses_by_direction_mₑ": {"at 40° from b": 0.69, "at 41° from the normal to the ac plane": 1.2, "at 35° from the normal to the bc plane": 7.3}, "electron_density_of_states_mass_mₑ": 2.2, "effective_density_of_conduction_states_at_300_K_per_cm3": 8.2e+19, "distance_to_the_next_conduction_band_of_its_spin_eV": 0.02, "hole_mass_mₑ": 1.9, "hole_masses_by_direction_mₑ": {"at 10° from b": 0.74, "at 9° from the normal to the ab plane": 7.1, "at 11° from the normal to the bc plane": 15}, "hole_density_of_states_mass_mₑ": 3.2, "effective_density_of_valence_states_at_300_K_per_cm3": 1.5e+20, "distance_to_the_next_valence_band_of_its_spin_eV": 0.38}, "ground_state": {"method": "r²SCAN+U", "program": "dft", "energy_above_hull_meV_per_atom": 23, "magnetic_order": "antiferromagnetic"}, "notes_on_the_results": {"notes": ["The gap of these bands, 0.36 eV, is well under HSE06's, 0.77, but HSE06 can overstate the gaps of such compounds, so either may be the nearer.", "The real crystal may be a metal, without these band edges.", "The magnetic cell is twice as large as the crystal's primitive cell. That folds the bands, so the next band can be the same one, brought from another wavevector.", "The remaining notes are on the crystal's structure and ground state.", "The crystal's relaxation began in space group C2/m with 14 atoms in the primitive cell, and didn't keep that symmetry.", "The lowest calculated mixture of competing phases rests on the fitted energy of Ti, with which that metal's compounds are usually off by 0.1 eV for each of its atoms, and seldom by over 0.3. Alloys and other metal-rich compounds of Ti are left out in r²SCAN+U, and one of them might lower the mixture."]}, "run_times": {"this_property": ["r²SCAN+U single point with band energies, 5 runs (28 atoms, 240 k-points, spin-polarised): from 98 s (bands at 82 k-points) to 2.7 min (bands at 320 k-points) on 16 vCPUs (AMD EPYC), summing to 11 min.", "BoltzTraP2, band interpolation and Boltzmann transport (28 atoms, 12 bands, 604 irreducible k-points): 8 s on 4 vCPUs (Intel Xeon).", "Together these used 3.0 vCPU-hours."]}}